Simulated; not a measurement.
{"material": "amorphous Si₈₄Al₁₀Mg₆ oxide", "nominal_atomic_percent": {"Al": 3.46, "Mg": 2.08, "O": 65.4, "Si": 29.07}, "how_its_cells_were_made": "The learned potential PET-MAD-S 1.6 cooled 6 melts of about 101 atoms (starting temperature 4000 to 4500 K) at 89 to 99 K/ps, with its pressure corrected to DFT's, to 45% of their starting temperature, and then to 300 K in a few ps. VASP, in r²SCAN+rVV10 without spin, then relaxed each glass's atoms and volume at 0 K. Springs kept the hot anions from pairing. So fast a quench leaves more disorder than a real glass has, and the composition may really crystallise or unmix.", "cell": "Number 5 of 6. One cell's values scatter about the glass's.", "atoms_in_the_cell": {"Al": 4, "Mg": 2, "O": 66, "Si": 29}, "structure": {"method": "A learned potential's quench, last relaxed in r²SCAN+rVV10 by our DFT code.", "cubic_cell_side_angstrom": 11.323, "positions_angstrom": {"Al": [[7.2, 5.74, 4.48], [3.36, 3.52, 5.57], [9.96, 4.88, 1.23], [9.15, 9.6, 9.4]], "Mg": [[3.3, 9.23, 7.11], [3.09, 5.47, 7.52]], "O": [[10.28, 5.72, 11.09], [8.06, 7.25, 4.33], [3.35, 5.17, 3.0], [3.38, 5.35, 5.56], [3.52, 6.87, 1.08], [2.43, 0.35, 10.1], [1.25, 6.79, 2.55], [3.55, 7.56, 3.84], [9.77, 8.21, 10.13], [11.14, 8.03, 4.18], [8.15, 4.12, 0.82], [0.9, 7.52, 10.78], [7.07, 1.91, 10.77], [4.88, 2.94, 4.93], [9.59, 11.17, 10.04], [3.57, 3.43, 7.37], [2.35, 0.62, 1.43], [1.79, 4.77, 9.41], [6.02, 5.84, 1.0], [5.96, 2.18, 7.17], [11.09, 6.41, 8.73], [1.69, 3.19, 5.15], [7.67, 2.51, 5.17], [4.56, 9.46, 5.6], [8.14, 4.3, 8.53], [11.31, 10.35, 5.51], [0.23, 5.42, 4.58], [4.19, 10.23, 3.43], [10.77, 3.77, 8.54], [2.38, 2.71, 11.05], [2.13, 9.09, 5.21], [5.12, 8.79, 8.36], [8.8, 1.56, 1.35], [1.72, 4.95, 0.83], [3.13, 8.88, 10.3], [0.35, 0.88, 8.54], [7.2, 4.62, 3.11], [8.92, 9.54, 5.38], [7.11, 6.79, 8.31], [9.46, 2.89, 10.43], [10.32, 3.38, 5.76], [5.03, 7.09, 10.25], [11.14, 0.62, 1.82], [3.15, 7.32, 8.15], [5.87, 0.53, 5.07], [4.52, 1.2, 0.18], [7.57, 9.35, 8.83], [5.63, 4.75, 7.93], [7.56, 5.21, 6.12], [9.83, 2.02, 3.65], [3.95, 4.85, 10.85], [0.89, 9.76, 9.31], [10.05, 6.02, 2.54], [9.18, 1.79, 8.19], [5.72, 3.32, 1.05], [2.55, 10.88, 7.58], [1.18, 10.15, 3.13], [5.01, 2.82, 9.59], [1.03, 4.92, 6.96], [6.71, 9.56, 4.05], [9.82, 10.49, 7.72], [9.45, 0.81, 5.82], [5.55, 6.18, 4.42], [1.1, 9.83, 0.6], [10.7, 3.34, 1.58], [6.83, 8.47, 6.4]], "Si": [[7.65, 8.61, 5.01], [0.68, 9.36, 4.45], [4.66, 6.16, 0.18], [9.3, 3.25, 8.87], [0.44, 4.99, 8.47], [10.77, 6.98, 10.25], [11.24, 6.55, 3.46], [6.71, 4.5, 1.61], [10.21, 1.91, 2.1], [1.1, 10.97, 1.74], [2.91, 1.21, 0.03], [4.01, 6.04, 4.23], [5.45, 10.42, 4.53], [2.42, 4.29, 10.86], [5.54, 2.35, 11.05], [1.6, 11.17, 8.79], [9.84, 10.62, 6.07], [5.06, 3.22, 8.03], [1.51, 9.0, 10.61], [8.35, 2.54, 0.18], [4.06, 7.98, 9.33], [9.29, 2.25, 5.13], [0.46, 4.15, 5.55], [3.52, 9.06, 4.35], [10.1, 0.55, 8.7], [2.43, 5.96, 1.88], [6.7, 8.34, 8.0], [7.16, 5.3, 7.65], [6.12, 2.09, 5.54]]}}, "density": {"method": "The volume that VASP's r²SCAN+rVV10 gave after the learned potential's quench.", "known_error": "It was 4% from the measured density (root mean square) in 45 oxide glasses and dense films.", "g_per_cm3": 2.32}, "thermal_conductivity": {"method": "Calculated by the harmonic theory of Allen and Feldman, in r²SCAN+rVV10 without spin, by our plane-wave PAW DFT code. That relaxed the cell's atoms again at its volume, to 0.003 eV/Å, and found its force constants by perturbation theory, at 500 eV and Γ. They were interpolated to 4×4×4 wavevectors, with the long-ranged forces of the Born charges. A mode's diffusivity sums its couplings to the others by the heat flux, and we gave that sum's delta function a Gaussian's standard deviation of 1.5 meV, which is four spacings of the lower half of the modes. The modes have Bose–Einstein statistics, and the structure is frozen at every temperature. Anharmonicity, the long free paths of sound waves, any electrons' heat and a film's interfaces are left out.", "known_error": "It usually reads low, and it failed its check on films. For about 55 bulk oxide glasses at room temperature, it gave a median 0.8 of the measured value, and 0.65 to 1.1 for eight in ten. About a quarter of those were measured as diffusivities, which we multiplied by our own heat capacities. For 19 oxide and nitride films the median was 0.8 too, but that range was 0.5 to 1.6, and it predicted the changes between one laboratory's films no better than assuming none. In–Zn and In–Ga–Zn oxides read 0.45 to 0.75, and no oxide of Hf or Zr could be checked. Other temperatures are nearly unchecked, and the cold values can be much lower still, as Si₃N₄'s was at 100 K.", "cautions": ["Some of these results are doubtful; see the notes after them."], "at_300_k_w_per_m_k": 0.961, "along_x_y_and_z_at_300_k_w_per_m_k": [0.971, 1.02, 0.893], "by_temperature_w_per_m_k": {"100 K": 0.473, "150 K": 0.661, "200 K": 0.793, "250 K": 0.889, "300 K": 0.961, "400 K": 1.06, "500 K": 1.12, "600 K": 1.16}, "notes_on_the_results": {"cautions": ["In this cell, some interpolated modes away from Γ are imaginary, and are left out."]}}, "dielectric_response": {"method": "Perturbation theory in r²SCAN+rVV10 by our DFT code, on a shifted 2×2×2 mesh, with the ions' part from the harmonic modes at Γ. One soft mode can dominate that part in a cell.", "known_error": "These weren't themselves checked against measurements. In 356 oxide cells both constants were a median 2% above those of a method in VASP, whose static constant erred by about 25% against measured oxides. That one was 1.6 to 1.8 times too high for five of nine films with much La or Zr, and only 0.4 to 0.6 of the four highest measured constants, those of Nb₂O₅, SrTa₂O₆, LaLuO₃ and a bismuth borate.", "electronic_dielectric_constant": 2.22, "static_dielectric_constant": 4.43, "mean_born_charges_e": {"Al": 2.69, "Mg": 1.99, "O": -1.62, "Si": 3.18}}, "run_times": ["r²SCAN+rVV10 relaxation, perturbation theory with a field and Allen–Feldman sums in our DFT code (101 atoms): 398 s on 16 vCPUs (AMD EPYC)."]}